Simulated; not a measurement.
{"formula": "K3H2Br3", "space_group": "C2/m", "property": "spin–orbit splittings at the band edges", "method": {"name": "r²SCAN with spin–orbit coupling", "program": "dft", "known_error": "In our tests on 11 semiconductors with no atom heavier than tellurium, r²SCAN's split-off energies were typically 5% under the measured ones (in Carrier and Wei, arXiv:cond-mat/0403409), while its gaps are usually too narrow, and its spin splittings have had only one test against measurement (Sakano et al., arXiv:1205.3005)."}, "notes": ["The bands, and so the gap, were made self-consistent with spin–orbit coupling, with no atom moved.", "The crystal has an inversion, which with time reversal keeps every level twofold, so no band's spins are split.", "Coordinates of k are in the reciprocal axes of the conventional cell.", "The remaining notes are on the crystal's structure and ground state.", "The gap in r²SCAN+rVV10 is typically 20 to 30% too narrow, by our tests."], "values": {"r²SCAN_gap_without_the_coupling_eV": 5.45, "r²SCAN_gap_with_the_coupling_eV": 5.31, "valence_top_at": "zone-boundary point k = (0, 0, 0.5)", "conduction_bottom_at": "Γ", "valence_spin_splitting_meV": 0, "valence_spin_splitting_coefficient_α_eV_Å": 0, "conduction_spin_splitting_meV": 0, "conduction_spin_splitting_coefficient_α_eV_Å": 0}, "structure": {"cell": {"a": 6.512, "b": 6.486, "c": 11.949, "beta": 101.75}, "sites": [["K", "2a", 0, 0, 0], ["K", "4i", 0.3943, 0, 0.7222], ["H", "4i", 0.4461, 0, 0.4815], ["Br", "2b", 0, 0.5, 0], ["Br", "4i", 0.1034, 0, 0.2806]], "relaxed_in": "r²SCAN+rVV10", "starting_structure": "a calculated one from the Alexandria database"}, "ground_state": {"method": "r²SCAN+rVV10", "program": "dft", "energy_above_hull_meV_per_atom": 40, "magnetic_order": "none"}, "notes_on_the_results": {"notes": ["Without the coupling, neither edge is a threefold level that lies clear of the other bands, so no split-off energy is given.", "The remaining notes are on the crystal's structure and ground state.", "The crystal's relaxation began in space group P-1 with 8 atoms in the primitive cell, and ended within 0.03 Å of the higher symmetry of space group C2/m."]}, "run_times": {"this_property": ["r²SCAN single point (8 atoms, 50 k-points): 11 s on 4 vCPUs (Intel Xeon).", "r²SCAN single point (8 atoms, 168 k-points): 7 s on 16 vCPUs (Intel Xeon).", "r²SCAN single point with band energies (8 atoms, 50 k-points, bands at 179 k-points): 11 s on 16 vCPUs (Intel Xeon).", "r²SCAN single point with band energies (8 atoms, 50 k-points, bands at 29 k-points): 21 s on 4 vCPUs (Intel Xeon).", "r²SCAN+SOC single point with band energies (8 atoms, 50 k-points, with a search for the band edges over many further k-points): 10 s on 16 vCPUs (Intel Xeon).", "Together these used 9.6 vCPU-minutes."]}}